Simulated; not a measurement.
{"step": "Ni(iPr-amd)2* + H* → Ni(iPr-amd)* + HiPr-amd*", "covered_by": "H*, 14 in the cell, or 8.5 a nm²", "abbreviations": {"HiPr-amd": "N,N'-diisopropylacetamidine, C8H18N2", "iPr-amd": "N,N'-diisopropylacetamidinate, C8H17N2"}, "face": "NiAl(110)", "about": "Part of a network of reactions for the thermal atomic layer deposition of NiAl on itself. The slab was cut from the crystal at rev-vdW-DF2's lattice (a = 2.881 Å), and is 6.2 Å thick, with its lowest 50% of atoms held and Al and Ni outermost. In rev-vdW-DF2 it had the lowest surface energy of 8 endings of 5 low-index faces that aren't polar, each in its smallest cell, at chemical potentials midway between those of the film's equilibria with its two neighbouring solids. In rev-vdW-DF2's tests of this slab with Cl, CO and an adatom, a finer k-mesh than the energies' moved an energy of adsorption by up to 0.02 eV (1.2%), a wider cell (where the site was the same) by 0.01 eV (1.1%), and more held layers by 0.04 eV (2.9%), where the percentages are of those energies' mean size.", "method": "Plane-wave PAW DFT in our DFT code. rev-vdW-DF2 made the structures and vibrations, from starts that learned potentials proposed, and r²SCAN+rVV10, optB88-vdW and RPBE are single points on those structures. optB88-vdW is close kin to rev-vdW-DF2, so their agreement shows little. RPBE has no dispersion, so it binds large fragments too weakly, to the slab and to each other. A star marks what is adsorbed. Energies are electronic, with no zero-point energy unless they say so. PET-MAD ran with D3 dispersion. The slab is Al56Ni56, with its lowest 56 atoms held, in a cell of 1.64 nm² by 25 Å, with a dipole correction. Its k-mesh is 2×2 shifted for structures and 3×3 for energies, which are extrapolated from a Gaussian smearing of 0.2 eV. Each energy had a search for lower electronic states. rev-vdW-DF2's also tested for a magnet, and the other methods have spin only where it found one. In a bond or a structure the slab's atoms are marked (s) and the layer's (l), and z is from the slab's highest atom under the layer alone. Atoms count as bonded within 1.22 times the sum of their covalent radii plus 0.1 Å, and hollows of different stacking aren't told apart. Wavenumbers are with the slab held still, so by the reduced mass the stretch of a bond to one of its atoms is too low, by up to about half where that atom is much the lighter. The layer is held still too, so the stretch of a heavy atom's bond to one of its light atoms can be several times too low. The layer's copies are spectators, and whatever the equation names is added to them. Every structure has that same count, which stay whole on the slab but are arranged anew, and its energy is taken against the layer alone, as its own search arranged it, which needn't be the lowest way. What is added can squeeze the spectators into the rest of a small cell, which can cost more than on a wide face at this coverage. Only a metal atom that is added, bare or in a complex, may bond to spectators, and not if one of its ligands is their like. Any other bond to one counts as another species, and so as another step. Whether such a layer would form, or last at a process's temperature, isn't tested here. Each reactant and product is at its lowest found, in a cell of its own with the whole layer. But Ni(iPr-amd)2* was sought by landing the free molecule, so a lower form may lie behind a barrier. A path may pass through such a form, and the values still count from the given one.", "the_layer_alone_in_rev-vdW-DF2": {"copies_by_their_bonds": {"H to 1 Al and 2 Ni": 14}}, "search": "The learned potential PET-MAD began 64 scans, and refined the lowest. A further search put DFT's top on the clean face among the spectators. Another search began from a low pose of Ni(iPr-amd)2* that DFT had relaxed. DFT tried only the lowest few paths, and a lower one may exist. Moves between sites, of the spectators too, are taken to be faster than the step.", "known_errors": ["Against 15 barriers of small molecules on Ru, Rh, Ir and NiAl, derived from measurements (three are those of functionals that match molecular beams, one of them RPBE), the mean absolute error was 0.41 eV (46% of the mean size) in rev-vdW-DF2, 0.50 (55%) in r²SCAN+rVV10, 0.35 (39%) in optB88-vdW and 0.16 (18%) in RPBE. On average rev-vdW-DF2 put the 7 from the gas 0.56 eV (77%) too low, the 5 splittings on the surface 0.29 eV (31%) too low and the 3 recombinations 0.28 eV (22%) too high. In rev-vdW-DF2, 29 differences between them of over 0.2 eV (0.87 on average) were 58% off, and 86% had the right sign. So rev-vdW-DF2 missed our pass mark (0.2 eV and 25%, with differences under 50% off and 85% right in sign). RPBE met it. Trends between faces are barely tested. No measured case had a halogen, a precursor or a large ligand, or was on Mo or a silicide.", "In all 26 whole reactions that were checked against tabulated enthalpies (of metal halides, carbonyls and RuO₄), all four methods put the way from the gaseous precursor to the film too far uphill, by a mean 1.6 to 1.9 eV a molecule (47% to 57% of the mean size). Their spread doesn't show this error, and how it's shared among the steps is unknown.", "That check is of clean faces. Among spectators only two values were checked, water's binding among O on Ru and CO's barrier to burning among O on Rh (with 0.44 of a layer, against the measured 0.5), and the mean absolute error was 0.18 eV (20% of the mean size) in rev-vdW-DF2, 0.33 (37%) in r²SCAN+rVV10, 0.18 (21%) in optB88-vdW and 0.27 (30%) in RPBE. These are too few for a pass.", "A lower arrangement may exist. A fragment that is no step's reactant has seldom had such a start.", "Of 161 random states and tops on covered faces, a search twice as long from another seed found one lower by over 0.1 eV for 29 (18%), by 1.12 eV at most, and only a higher one for 25. It found one for 1 of the 2 that had none.", "In 14 random cases with no spin in the narrower cells, VASP's r²SCAN+rVV10 gave the saddles' heights over their two ends within 0.008 eV of this program's on average (1.0% of their mean size), and 0.04 eV at worst."], "outcome": "The top is a saddle that was converged on DFT's forces, with a negative curvature along its mode. DFT relaxations from its two sides gave the structures before and after it. Those could stop at 0.05 eV/Å, so either may be a shelf and no true minimum. It's the highest point of a path of several stages, not all of which DFT followed.", "top_above_the_reactants_eV": {"covered": {"rev-vdW-DF2": 0.4, "r²SCAN+rVV10": 0.66, "optB88-vdW": 0.52, "RPBE": 0.45, "range": "0.26 eV, 51% of their mean size (0.26 eV without RPBE)"}, "clean": {"rev-vdW-DF2": 0.49, "r²SCAN+rVV10": 0.64, "optB88-vdW": 0.55, "RPBE": 0.6}}, "rates": {"about": "By transition-state theory, at kT/h over the highest in free energy of the top and the two sides, with no tunnelling, diffusion or count of equivalent paths. Where two fragments meet, a constant is per site, and is to be multiplied by both coverages. The adsorbate's atoms vibrate harmonically on a rigid slab, with imaginary modes and those under 50 cm⁻¹ raised to that, which understates the entropy of what is loosely bound. They leave out the layer's own vibrations and the entropy of its arrangements. The products apart have no energy here, so no rise to them is counted.", "°C": [200, 300, 400], "forward": {"rev-vdW-DF2_zero_point_change_to_the_top_eV": -0.06, "rev-vdW-DF2_prefactor_over_the_top_at_300_°C_per_s": "1.6e+13", "log10_rate_constant_per_s": {"rev-vdW-DF2": [9.4, 10.2, 10.7], "r²SCAN+rVV10": [6.7, 7.9, 8.7], "optB88-vdW": [8.1, 9.1, 9.7], "RPBE": [8.9, 9.7, 10.3], "range": [2.7, 2.3, 2.0], "range_without_RPBE": [2.7, 2.3, 2.0]}}}, "in_rev-vdW-DF2": {"apart": {"Ni(iPr-amd)2*": "Ni to 2 Al and 2 Ni; N to 1 Al (×2)", "H*": "H to 1 Al and 1 Ni"}, "along_the_path": {"before": {"eV_against_the_top_on_the_structures_mesh": -0.4, "parting_Ni1–N7_Å": 2.05, "forming_N18–H56_Å": 2.39, "bonded": "Ni to 2 Al and 2 Ni; N to 1 Al (×2); H to 1 Ni"}, "top": {"eV_against_the_top_on_the_structures_mesh": 0.0, "parting_Ni1–N7_Å": 1.99, "forming_N18–H56_Å": 1.53, "bonded": "Ni to 2 Al and 2 Ni; N to 1 Al (×2)"}, "after": {"eV_against_the_top_on_the_structures_mesh": -0.7, "parting_Ni1–N7_Å": 2.0, "forming_N18–H56_Å": 1.04, "bonded": "Ni to 2 Al and 2 Ni; N to 1 Al (×2)"}}, "at_the_top": {"bonds_to_the_slab_Å": {"Ni1–Al(s)": [2.46, 2.65], "Ni1–Ni(s)": [2.56, 2.64], "N18–Al(s)": [2.04], "N45–Al(s)": [1.98]}, "own_bonds_Å": {"C2–C6": 1.51, "Ni1–N7": 1.99, "C6–N7": 1.31, "N7–C8": 1.48, "C8–C10": 1.52, "C8–C14": 1.53, "C6–N18": 1.41, "N18–C19": 1.5, "C19–C21": 1.52, "C19–C25": 1.54, "C29–C33": 1.51, "C33–N34": 1.29, "N34–C35": 1.48, "C35–C37": 1.54, "C35–C41": 1.53, "Ni1–N45": 2.22, "C33–N45": 1.42, "N45–C46": 1.5, "C46–C48": 1.54, "C46–C52": 1.53, "Ni1–H56": 1.68}, "bader_charge_e": -1.2, "bader_charges_e": {"Ni1": 0.06, "C2": 0.01, "C6": 0.94, "N7": -1.09, "C8": 0.33, "C10": 0.0, "C14": 0.02, "N18": -1.21, "C19": 0.3, "C21": 0.03, "C25": 0.0, "C29": 0.0, "C33": 0.99, "N34": -1.13, "C35": 0.34, "C37": 0.02, "C41": 0.01, "N45": -1.28, "C46": 0.33, "C48": 0.01, "C52": 0.02}, "work_function_eV": {"the_layer_alone": 4.46, "with_it": 3.42}, "wavenumbers_cm-1": "1014i 35 57 59 66 73 76 86 94 99 112 121 125 130 134 137 153 154 164 175 180 183 189 199 208 226 227 232 243 255 257 267 269 291 301 307 313 323 337 343 352 382 394 400 407 442 444 465 498 505 549 572 584 596 662 683 747 759 785 801 847 852 869 892 896 898 903 908 911 918 926 929 936 952 962 988 1002 1013 1014 1077 1083 1106 1108 1113 1118 1119 1125 1137 1141 1147 1149 1158 1198 1230 1283 1301 1302 1319 1329 1334 1335 1337 1339 1341 1344 1346 1349 1355 1360 1361 1362 1365 1408 1414 1421 1424 1425 1430 1431 1432 1434 1438 1439 1440 1443 1447 1450 1453 1456 1459 1465 1466 1513 1615 2848 2887 2925 2934 2935 2935 2936 2937 2942 2942 2944 2948 2956 2963 2991 2994 2998 2998 3000 3002 3003 3005 3008 3014 3020 3023 3028 3029 3031 3044 3049 3059 3069 3083", "to_the_nearest_spectators_Å": ["H56–H(l) 2.00", "H42–H(l) 2.12", "H51–H(l) 2.16"], "structure_Å": "Ni1 0.00 0.00 1.99; C2 3.59 -1.69 3.66; H3 3.36 -2.74 3.42; H4 4.57 -1.46 3.23; H5 3.65 -1.60 4.76; C6 2.54 -0.78 3.07; N7 1.25 -1.00 3.18; C8 0.79 -2.09 4.07; H9 1.64 -2.75 4.31; C10 -0.29 -2.94 3.42; H11 0.14 -3.52 2.58; H12 -0.69 -3.66 4.15; H13 -1.10 -2.32 3.03; C14 0.32 -1.46 5.38; H15 -0.03 -2.24 6.08; H16 -0.51 -0.76 5.18; H17 1.13 -0.90 5.87; N18 2.94 0.32 2.31; C19 3.76 1.36 3.00; H20 3.90 2.13 2.22; C21 3.01 2.03 4.15; H22 3.65 2.80 4.61; H23 2.74 1.30 4.93; H24 2.10 2.51 3.78; C25 5.17 0.94 3.46; H26 5.14 0.38 4.40; H27 5.69 0.34 2.70; H28 5.76 1.85 3.62; C29 -3.46 2.04 3.67; H30 -3.29 2.46 4.67; H31 -4.41 1.48 3.70; H32 -3.58 2.86 2.96; C33 -2.31 1.15 3.24; N34 -2.20 -0.12 3.44; C35 -3.15 -0.91 4.25; H36 -2.64 -1.88 4.38; C37 -3.37 -0.36 5.67; H38 -3.79 -1.15 6.30; H39 -4.07 0.49 5.69; H40 -2.42 -0.03 6.12; C41 -4.47 -1.23 3.55; H42 -4.28 -1.73 2.59; H43 -5.08 -0.34 3.35; H44 -5.06 -1.91 4.18; N45 -1.24 1.76 2.55; C46 -0.54 2.81 3.35; H47 0.39 2.99 2.79; C48 -1.23 4.18 3.50; H49 -0.46 4.93 3.78; H50 -1.99 4.19 4.29; H51 -1.68 4.52 2.56; C52 -0.19 2.28 4.74; H53 0.45 2.99 5.28; H54 0.32 1.31 4.68; H55 -1.10 2.14 5.35; H56 1.53 0.67 1.81; Al(s) -1.33 1.80 0.57; Al(s) 0.85 -1.36 0.12; Ni(s) 1.04 1.20 -0.02; Ni(s) -1.54 -0.63 -0.05; Al(s) 3.32 0.21 0.30; H(l) 1.99 2.35 0.83; H(l) -5.19 -2.66 0.92; H(l) -2.79 3.81 0.85"}}, "notes": ["Ni(iPr-amd)2* is bound differently on the clean face (Ni to 2 Al and 2 Ni; N to 1 Al (×2)), so the two faces' values are of unlike states.", "Some of the clean face's values are from a cell of another width.", "The two faces' tops are bound in unlike ways, so their difference includes a change of path."], "doubts": ["Some of these results are doubtful; see the notes after them."], "notes_on_the_results": {"doubts": ["Past the top the new bond has formed, but the products are still joined. DFT didn't follow the rest of the way, so the barrier may be too low.", "On the clean face, past the top the new bond has formed, but the products are still joined. DFT didn't follow the rest of the way, so the barrier may be too low."]}, "run_times": ["a search for a fragment's layers with the learned potential PET-MAD (151 atoms): 2,914 s on 16 vCPUs (AMD EPYC).", "anneals by molecular dynamics, and relaxations with a learned potential, and not DFT (126 atoms): 68 s on one shared H100.", "relaxations with a learned potential, and not DFT (126 atoms): 1 s on one shared H100.", "rev-vdW-DF2 relaxation of a slab in our DFT code, 5 runs (126 atoms): 67 to 84 s each on 16 vCPUs (AMD EPYC).", "rev-vdW-DF2 single point on a slab in our DFT code, with a search for lower electronic states, 4 runs (126 to 182 atoms): 54 to 509 s each on 16 vCPUs (AMD EPYC).", "a search for a fragment's poses with the learned potential PET-MAD (167 atoms): 935 s on 16 vCPUs (AMD EPYC).", "a search for a step's saddles with the learned potential PET-MAD, 4 runs (168 to 182 atoms): 888 to 11,201 s each on 16 vCPUs (AMD EPYC, AMD EPYC 9755, Intel Xeon).", "a search for a fragment's poses among spectators with the learned potential PET-MAD (181 atoms): 1,063 s on 16 vCPUs (AMD EPYC).", "rev-vdW-DF2 search for a saddle and its ends in our DFT code, with the learned potential PET-MAD choosing the steps, 2 runs (182 atoms): 9,802 to 36,107 s each on 16 vCPUs (AMD EPYC, Intel Xeon).", "r²SCAN+rVV10 single point on a slab in our DFT code, with a search for lower electronic states, 2 runs (126 to 182 atoms): 251 to 301 s each on 16 vCPUs (AMD EPYC).", "optB88-vdW single point on a slab in our DFT code, with a search for lower electronic states, 2 runs (126 to 182 atoms): 104 to 130 s each on 16 vCPUs (AMD EPYC).", "RPBE single point on a slab in our DFT code, with a search for lower electronic states, 2 runs (126 to 182 atoms): 63 to 164 s each on 16 vCPUs (AMD EPYC, Intel Xeon).", "rev-vdW-DF2 relaxation of a held top in our DFT code, with the learned potential PET-MAD choosing the steps (182 atoms): 1,356 s on 16 vCPUs (Intel Xeon).", "rev-vdW-DF2 force constants of an adsorbate by finite differences in our DFT code, 10 runs (182 atoms): 590 to 3,339 s each on 16 vCPUs (AMD EPYC, Intel Xeon)."]}